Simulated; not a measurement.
{"series": "Loss of NCO from MMe3(NCO) as a radical, in the gas", "what_changes": "the central atom, M", "about": "These values are gathered from the members' own records, and the series may have further members that aren't given here. A pair of members is compared in the methods that have both. The methods disagree on it if two put it in opposite orders, each by more than any stated margin, and it's otherwise too close to tell if one is within that margin. Signs are counted likewise. A percentage is null where the mean size is within the margin. Agreement between methods doesn't show that they're right.", "quantities": [{"quantity": "the reaction's enthalpy at 298 K, in kJ/mol", "methods_and_checks": ["Single points, in Gaussian bases, on PBE0-D3(BJ) structures, with shared vibrational and spin–orbit terms. CCSD(T) is in a triple-zeta basis, with MP2's correction to quadruple zeta. A member may never have been made. The check that follows covers only the members that are marked as within it. On 36 measured main-group bond enthalpies (nearly all to H, halogens or alkyls, and none of them to Ga or In), ωB97M-V is off by a mean of 10 kJ/mol (3.1%), and passes the marks that were set beforehand."], "members": [{"member": "SiMe3(NCO)", "ωB97M-V": 525.6, "PBE0-D3(BJ)": 507.8, "r²SCAN-D4": 498.7, "ωB97M(2)": 527.0, "CCSD(T)": 518.4}, {"member": "GeMe3(NCO)", "ωB97M-V": 438.1, "PBE0-D3(BJ)": 434.9, "r²SCAN-D4": 424.1, "ωB97M(2)": 449.3, "CCSD(T)": 443.9}, {"member": "SnMe3(NCO)", "ωB97M-V": 405.4, "PBE0-D3(BJ)": 400.9, "r²SCAN-D4": 390.1, "ωB97M(2)": 414.6, "CCSD(T)": 409.7}], "agreement": {"margin": 4.0, "all methods": {"on_each_member's_sign": {"agree": 3, "disagree": 0}, "on_each_pair's_order": {"agree": 3, "disagree": 0}}, "PBE0-D3(BJ) against ωB97M-V": {"on_each_member's_sign": {"agree": 3, "disagree": 0}, "on_each_pair's_order": {"agree": 3, "disagree": 0}, "mean_difference": -8.5, "mean_absolute_difference_as_percent_of_the_mean_size": 1.9, "mean_absolute_difference_in_changes_between_members_as_percent_of_their_mean_size": 12.1}, "r²SCAN-D4 against ωB97M-V": {"on_each_member's_sign": {"agree": 3, "disagree": 0}, "on_each_pair's_order": {"agree": 3, "disagree": 0}, "mean_difference": -18.7, "mean_absolute_difference_as_percent_of_the_mean_size": 4.1, "mean_absolute_difference_in_changes_between_members_as_percent_of_their_mean_size": 10.7}, "ωB97M(2) against ωB97M-V": {"on_each_member's_sign": {"agree": 3, "disagree": 0}, "on_each_pair's_order": {"agree": 3, "disagree": 0}, "mean_difference": 7.27, "mean_absolute_difference_as_percent_of_the_mean_size": 1.6, "mean_absolute_difference_in_changes_between_members_as_percent_of_their_mean_size": 8.2}, "CCSD(T) against ωB97M-V": {"on_each_member's_sign": {"agree": 3, "disagree": 0}, "on_each_pair's_order": {"agree": 3, "disagree": 0}, "mean_difference": 0.967, "mean_absolute_difference_as_percent_of_the_mean_size": 1.3, "mean_absolute_difference_in_changes_between_members_as_percent_of_their_mean_size": 10.8}}}, {"quantity": "the length of the bond that breaks, in Å", "methods_and_checks": ["Relaxed in PBE0-D3(BJ), in the DFT code. On 33 measured gas-phase bond lengths, PBE0-D3(BJ) is off by a mean of 0.009 Å (0.5%), and passes the marks that were set beforehand."], "members": [{"member": "SiMe3(NCO)", "PBE0-D3(BJ)": 1.729}, {"member": "GeMe3(NCO)", "PBE0-D3(BJ)": 1.855}, {"member": "SnMe3(NCO)", "PBE0-D3(BJ)": 2.049}]}]}